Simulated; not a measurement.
{"series": "HfO2 with 2n Ho on cation sites and n anion vacancies, in a cell of 32 formula units, stress-free", "what_changes": "the number n", "about": "These values are gathered from the members' own records, and the series may have further members that aren't given here. A pair of members is compared in the methods that have both. The methods disagree on it if two put it in opposite orders, each by more than any stated margin, and it's otherwise too close to tell if one is within that margin. Signs are counted likewise. A percentage is null where the mean size is within the margin. Agreement between methods doesn't show that they're right.", "quantities": [{"quantity": "the monoclinic (P2₁/c) phase's energy over the polar phase's, in meV per formula unit", "methods_and_checks": ["DFT, from structures that the learned potential PET-MAD proposed. Each semilocal functional has its own relaxations, and any other method is a single point on those of r²SCAN+rVV10. The nearest checks against measurements follow, for r²SCAN+rVV10. The tetragonal phase's energy over the monoclinic's at 0 K, against the heats of that change in hot HfO2 and ZrO2: 28% too high on 2 values (mark 30%); the change is 98% off. This missed our marks. Whether the dopants with which one lab found a high remanent polarisation (Y, La, Sr, Ba, Nd, Sm and Er) favour polar over monoclinic HfO2, at 6.25%, more than those with a low one (Al, Ga, In, Mg, Co and Ni): 42 of 42 pairs go the right way. This met our marks. The order within either group wasn't tested. Which way HfO2's phases move with more Y, Sr, Ba, Mg or Ce, against experiment: 5 of 6 go the right way. This met our marks. The wrong one is Mg's."], "members": [{"member": "n = 0 (Hf32O64)", "r²SCAN+rVV10": -44.2, "r²SCAN": -61.7, "PBEsol": -60.8, "LDA": -49.6, "HSE06": -69.3, "RPA@r²SCAN": -45.1}, {"member": "n = 1 (Hf30Ho2O63)", "r²SCAN+rVV10": -34.0, "r²SCAN": -52.3, "PBEsol": -50.9, "LDA": -38.5, "HSE06": -62.3}, {"member": "n = 2 (Hf28Ho4O62)", "r²SCAN": -35.2, "PBEsol": -33.7, "LDA": -21.4, "HSE06": -43.1}, {"member": "n = 3 (Hf26Ho6O61)", "note": "The polar phase isn't kept in LDA. Its own record lists a doubt. The cell that is listed as the polar phase is strongly distorted, and lies 40% of the way to the tetragonal phase.", "r²SCAN": -19.2, "PBEsol": -16.9, "HSE06": -26.5}]}, {"quantity": "the tetragonal (P4₂/nmc) phase's energy over the polar phase's, in meV per formula unit", "methods_and_checks": ["DFT, from structures that the learned potential PET-MAD proposed. Each semilocal functional has its own relaxations, and any other method is a single point on those of r²SCAN+rVV10. The nearest checks against measurements follow, for r²SCAN+rVV10. The tetragonal phase's energy over the monoclinic's at 0 K, against the heats of that change in hot HfO2 and ZrO2: 28% too high on 2 values (mark 30%); the change is 98% off. This missed our marks. Whether the dopants with which one lab found a high remanent polarisation (Y, La, Sr, Ba, Nd, Sm and Er) favour polar over monoclinic HfO2, at 6.25%, more than those with a low one (Al, Ga, In, Mg, Co and Ni): 42 of 42 pairs go the right way. This met our marks. The order within either group wasn't tested. Which way HfO2's phases move with more Y, Sr, Ba, Mg or Ce, against experiment: 5 of 6 go the right way. This met our marks. The wrong one is Mg's."], "members": [{"member": "n = 0 (Hf32O64)", "r²SCAN+rVV10": 81.3, "r²SCAN": 82.7, "PBEsol": 75.3, "LDA": 68.3, "HSE06": 77.2, "RPA@r²SCAN": 74.4}, {"member": "n = 1 (Hf30Ho2O63)", "note": "Its own record lists a doubt. Of the Hf and Zr that could have eight bonds in the tetragonal cell, fewer keep them in r²SCAN (61%) than in r²SCAN+rVV10 (99%). So that cell has distorted there, and part of the difference between the functionals is one of structure.", "r²SCAN+rVV10": 40.8, "PBEsol": 37.7, "LDA": 26.1, "HSE06": 39.0}, {"member": "n = 2 (Hf28Ho4O62)", "note": "Its own record lists a doubt. The cell that is listed as tetragonal is so only on average. It has distorted with the cell's own period, and only 67% of the Hf and Zr that could have eight bonds keep them. An undistorted tetragonal phase would lie higher.", "r²SCAN": -2.8, "PBEsol": -8.2, "LDA": -20.1, "HSE06": -7.4}, {"member": "n = 3 (Hf26Ho6O61)", "note": "The polar phase isn't kept in LDA. In r²SCAN+rVV10 the tetragonal cell is nearer to the cubic phase than to the tetragonal one. Its own record lists a doubt. The cell that is listed as the polar phase is strongly distorted, and lies 40% of the way to the tetragonal phase. The cell that is listed as tetragonal is so only on average. It has distorted with the cell's own period, and only 49% of the Hf and Zr that could have eight bonds keep them. An undistorted tetragonal phase would lie higher.", "r²SCAN": -47.3, "PBEsol": -47.4, "HSE06": -49.1}]}, {"quantity": "the polar phase's gap, in eV", "methods_and_checks": ["DFT, from structures that the learned potential PET-MAD proposed. Each semilocal functional has its own relaxations, and any other method is a single point on those of r²SCAN+rVV10. The gap counts a defect's level. The nearest checks against measurements follow. The HSE06 gap, against a film of Hf0.5Zr0.5O2: 6% too high on 1 value (mark 10%). This met our marks."], "members": [{"member": "n = 0 (Hf32O64)", "r²SCAN+rVV10": 4.98, "r²SCAN": 4.98, "PBEsol": 4.38, "LDA": 4.37, "HSE06": 6.14, "G₀W₀@r²SCAN": 6.47}, {"member": "n = 1 (Hf30Ho2O63)", "r²SCAN+rVV10": 3.8, "r²SCAN": 3.89, "PBEsol": 3.41, "LDA": 3.36, "HSE06": 4.92}, {"member": "n = 2 (Hf28Ho4O62)", "r²SCAN+rVV10": 4.26, "r²SCAN": 4.32, "PBEsol": 3.82, "LDA": 3.82, "HSE06": 5.41}, {"member": "n = 3 (Hf26Ho6O61)", "note": "The polar phase isn't kept in LDA. Its own record lists a doubt. The cell that is listed as the polar phase is strongly distorted, and lies 40% of the way to the tetragonal phase.", "r²SCAN+rVV10": 4.38, "r²SCAN": 4.44, "PBEsol": 3.91, "HSE06": 5.54}], "agreement": {"margin": 0.03, "all methods": {"on_each_member's_sign": {"agree": 4, "disagree": 0}, "on_each_pair's_order": {"agree": 6, "disagree": 0}}, "r²SCAN against r²SCAN+rVV10": {"on_each_member's_sign": {"agree": 4, "disagree": 0}, "on_each_pair's_order": {"agree": 6, "disagree": 0}, "mean_difference": 0.0525, "mean_absolute_difference_as_percent_of_the_mean_size": 1.2, "mean_absolute_difference_in_changes_between_members_as_percent_of_their_mean_size": 7.4}, "PBEsol against r²SCAN+rVV10": {"on_each_member's_sign": {"agree": 4, "disagree": 0}, "on_each_pair's_order": {"agree": 6, "disagree": 0}, "mean_difference": -0.475, "mean_absolute_difference_as_percent_of_the_mean_size": 10.9, "mean_absolute_difference_in_changes_between_members_as_percent_of_their_mean_size": 18.0}, "HSE06 against r²SCAN+rVV10": {"on_each_member's_sign": {"agree": 4, "disagree": 0}, "on_each_pair's_order": {"agree": 6, "disagree": 0}, "mean_difference": 1.15, "mean_absolute_difference_as_percent_of_the_mean_size": 26.3, "mean_absolute_difference_in_changes_between_members_as_percent_of_their_mean_size": 3.6}, "LDA against r²SCAN+rVV10": {"on_each_member's_sign": {"agree": 3, "disagree": 0}, "on_each_pair's_order": {"agree": 3, "disagree": 0}, "mean_difference": -0.497, "mean_absolute_difference_as_percent_of_the_mean_size": 11.4, "mean_absolute_difference_in_changes_between_members_as_percent_of_their_mean_size": 14.4}}}, {"quantity": "the barrier to uniform reversal by the tetragonal structure, in meV per formula unit", "methods_and_checks": ["DFT, from structures that the learned potential PET-MAD proposed. Each semilocal functional has its own relaxations, and any other method is a single point on those of r²SCAN+rVV10. A barrier is its top over the starting state, so it leaves out the larger climb from any lower structure on the way. Barriers have no measured values. The nearest checks against measurements follow, for r²SCAN+rVV10. The steepest slope of a uniform reversal's energy against its polarisation, on the route where it's least, against the coercive fields along c of (111) HfO2 films with Ce, Y or Zr: 7.7 times as large on 5 values (mark 50%). This missed our marks. Films switch by nuclei and moving walls."], "members": [{"member": "n = 0 (Hf32O64)", "r²SCAN+rVV10": 85.6, "r²SCAN": 84.6, "PBEsol": 79.8, "LDA": 78.9, "HSE06": 80.2, "RPA@r²SCAN": 83.9}, {"member": "n = 1 (Hf30Ho2O63)", "r²SCAN+rVV10": 67.1, "r²SCAN": 66.3, "PBEsol": 62.5, "LDA": 60.6, "HSE06": 61.7}, {"member": "n = 2 (Hf28Ho4O62)", "r²SCAN": 42.7, "PBEsol": 37.4, "LDA": 32.1, "HSE06": 38.3}, {"member": "n = 3 (Hf26Ho6O61)", "note": "No value, as the reversed state relaxed to a structure nearer to the tetragonal phase."}]}, {"quantity": "the barrier to uniform reversal across the cation planes, in meV per formula unit", "methods_and_checks": ["DFT, from structures that the learned potential PET-MAD proposed. Each semilocal functional has its own relaxations, and any other method is a single point on those of r²SCAN+rVV10. A barrier is its top over the starting state, so it leaves out the larger climb from any lower structure on the way. Barriers have no measured values. The nearest checks against measurements follow, for r²SCAN+rVV10. The steepest slope of a uniform reversal's energy against its polarisation, on the route where it's least, against the coercive fields along c of (111) HfO2 films with Ce, Y or Zr: 7.7 times as large on 5 values (mark 50%). This missed our marks. Films switch by nuclei and moving walls."], "members": [{"member": "n = 0 (Hf32O64)", "r²SCAN+rVV10": 167.7, "r²SCAN": 182.0, "PBEsol": 170.5, "LDA": 166.2, "HSE06": 200.1, "RPA@r²SCAN": 180.2}, {"member": "n = 1 (Hf30Ho2O63)", "r²SCAN+rVV10": 163.8, "r²SCAN": 175.6, "PBEsol": 164.4, "LDA": 161.9, "HSE06": 192.2}, {"member": "n = 2 (Hf28Ho4O62)", "r²SCAN+rVV10": 181.5, "r²SCAN": 190.0, "PBEsol": 176.5, "LDA": 177.0, "HSE06": 203.9}, {"member": "n = 3 (Hf26Ho6O61)", "note": "No value, as the reversed state relaxed to a structure nearer to the cubic phase."}], "agreement": {"margin": 2.0, "all methods": {"on_each_member's_sign": {"agree": 3, "disagree": 0}, "on_each_pair's_order": {"agree": 3, "disagree": 0}}, "r²SCAN against r²SCAN+rVV10": {"on_each_member's_sign": {"agree": 3, "disagree": 0}, "on_each_pair's_order": {"agree": 3, "disagree": 0}, "mean_difference": 11.5, "mean_absolute_difference_as_percent_of_the_mean_size": 6.7, "mean_absolute_difference_in_changes_between_members_as_percent_of_their_mean_size": 32.8}, "PBEsol against r²SCAN+rVV10": {"on_each_member's_sign": {"agree": 3, "disagree": 0}, "on_each_pair's_order": {"agree": 3, "disagree": 0}, "mean_difference": -0.533, "mean_absolute_difference_as_percent_of_the_mean_size": 1.6, "mean_absolute_difference_in_changes_between_members_as_percent_of_their_mean_size": 44.1}, "LDA against r²SCAN+rVV10": {"on_each_member's_sign": {"agree": 3, "disagree": 0}, "on_each_pair's_order": {"agree": 3, "disagree": 0}, "mean_difference": -2.63, "mean_absolute_difference_as_percent_of_the_mean_size": 1.5, "mean_absolute_difference_in_changes_between_members_as_percent_of_their_mean_size": 16.9}, "HSE06 against r²SCAN+rVV10": {"on_each_member's_sign": {"agree": 3, "disagree": 0}, "on_each_pair's_order": {"agree": 3, "disagree": 0}, "mean_difference": 27.7, "mean_absolute_difference_as_percent_of_the_mean_size": 16.2, "mean_absolute_difference_in_changes_between_members_as_percent_of_their_mean_size": 56.5}}}, {"quantity": "the barrier on the lowest free path found, in meV per formula unit", "methods_and_checks": ["DFT, from structures that the learned potential PET-MAD proposed. Each semilocal functional has its own relaxations, and any other method is a single point on those of r²SCAN+rVV10. A barrier is its top over the starting state, so it leaves out the larger climb from any lower structure on the way. On a free path the rows of atoms needn't reverse in step, so its barrier depends on the cell's size. The main method is r²SCAN+rVV10. The other methods have only the saddle that is highest in the main one. Barriers have no measured values. The nearest checks against measurements follow, for r²SCAN+rVV10. The steepest slope of a uniform reversal's energy against its polarisation, on the route where it's least, against the coercive fields along c of (111) HfO2 films with Ce, Y or Zr: 7.7 times as large on 5 values (mark 50%). This missed our marks. Films switch by nuclei and moving walls."], "members": [{"member": "n = 0 (Hf32O64)", "r²SCAN+rVV10": 60.9, "r²SCAN": 65.4, "PBEsol": 60.0, "LDA": 59.7}, {"member": "n = 1 (Hf30Ho2O63)", "r²SCAN+rVV10": 50.9, "r²SCAN": 55.5, "PBEsol": 50.3, "LDA": 49.3, "HSE06": 60.7}, {"member": "n = 2 (Hf28Ho4O62)", "note": "Its rows are in step at its top.", "r²SCAN+rVV10": 36.7, "r²SCAN": 37.0, "PBEsol": 33.9, "LDA": 31.7, "HSE06": 34.1}, {"member": "n = 3 (Hf26Ho6O61)", "note": "No value, for a reason that its own record gives."}]}, {"quantity": "the polarisation that reverses by the tetragonal structure, in μC/cm²", "methods_and_checks": ["DFT, from structures that the learned potential PET-MAD proposed. Each semilocal functional has its own relaxations, and any other method is a single point on those of r²SCAN+rVV10. The nearest checks against measurements follow, for r²SCAN+rVV10. The polarisation by the tetragonal route, against spontaneous ones inferred from Y-doped HfO2 films: 12% off on 3 values (mark 20%). This met our marks. That polarisation, against √3 times the remanent one of (111) HfO2 films with Ce, Y or Zr: 2.1 times as large on 5 values (mark 20%); the changes are 46% off; 2 of 2 go the right way. This missed our marks. A remanent value counts only the part of a film that is polar and switches."], "members": [{"member": "n = 0 (Hf32O64)", "r²SCAN+rVV10": 53.9, "r²SCAN": 52.2, "PBEsol": 54.4, "LDA": 56.9}, {"member": "n = 1 (Hf30Ho2O63)", "r²SCAN+rVV10": 49.2, "r²SCAN": 47.6, "PBEsol": 49.7, "LDA": 51.9}, {"member": "n = 2 (Hf28Ho4O62)", "r²SCAN+rVV10": 37.7, "r²SCAN": 37.0, "PBEsol": 38.2, "LDA": 38.3}, {"member": "n = 3 (Hf26Ho6O61)", "note": "No value, as the reversed state relaxed to a structure nearer to the tetragonal phase."}], "agreement": {"margin": 0.3, "all methods": {"on_each_member's_sign": {"agree": 3, "disagree": 0}, "on_each_pair's_order": {"agree": 3, "disagree": 0}}, "r²SCAN against r²SCAN+rVV10": {"on_each_member's_sign": {"agree": 3, "disagree": 0}, "on_each_pair's_order": {"agree": 3, "disagree": 0}, "mean_difference": -1.33, "mean_absolute_difference_as_percent_of_the_mean_size": 2.8, "mean_absolute_difference_in_changes_between_members_as_percent_of_their_mean_size": 6.2}, "PBEsol against r²SCAN+rVV10": {"on_each_member's_sign": {"agree": 3, "disagree": 0}, "on_each_pair's_order": {"agree": 3, "disagree": 0}, "mean_difference": 0.5, "mean_absolute_difference_in_changes_between_members_as_percent_of_their_mean_size": 0.0}, "LDA against r²SCAN+rVV10": {"on_each_member's_sign": {"agree": 3, "disagree": 0}, "on_each_pair's_order": {"agree": 3, "disagree": 0}, "mean_difference": 2.1, "mean_absolute_difference_as_percent_of_the_mean_size": 4.5, "mean_absolute_difference_in_changes_between_members_as_percent_of_their_mean_size": 14.8}}}, {"quantity": "the polarisation that reverses across the cation planes, in μC/cm²", "methods_and_checks": ["DFT, from structures that the learned potential PET-MAD proposed. Each semilocal functional has its own relaxations, and any other method is a single point on those of r²SCAN+rVV10. The nearest checks against measurements follow, for r²SCAN+rVV10. The polarisation by the tetragonal route, against spontaneous ones inferred from Y-doped HfO2 films: 12% off on 3 values (mark 20%). This met our marks. That polarisation, against √3 times the remanent one of (111) HfO2 films with Ce, Y or Zr: 2.1 times as large on 5 values (mark 20%); the changes are 46% off; 2 of 2 go the right way. This missed our marks. A remanent value counts only the part of a film that is polar and switches."], "members": [{"member": "n = 0 (Hf32O64)", "r²SCAN+rVV10": 68.2, "r²SCAN": 69.3, "PBEsol": 67.7, "LDA": 67.4}, {"member": "n = 1 (Hf30Ho2O63)", "r²SCAN+rVV10": 67.3, "r²SCAN": 68.4, "PBEsol": 67.0, "LDA": 66.8}, {"member": "n = 2 (Hf28Ho4O62)", "r²SCAN+rVV10": 70.0, "r²SCAN": 70.3, "PBEsol": 69.7, "LDA": 70.5}, {"member": "n = 3 (Hf26Ho6O61)", "note": "No value, as the reversed state relaxed to a structure nearer to the cubic phase."}], "agreement": {"margin": 0.3, "all methods": {"on_each_member's_sign": {"agree": 3, "disagree": 0}, "on_each_pair's_order": {"agree": 3, "disagree": 0}}, "r²SCAN against r²SCAN+rVV10": {"on_each_member's_sign": {"agree": 3, "disagree": 0}, "on_each_pair's_order": {"agree": 3, "disagree": 0}, "mean_difference": 0.833, "mean_absolute_difference_as_percent_of_the_mean_size": 1.2, "mean_absolute_difference_in_changes_between_members_as_percent_of_their_mean_size": 29.6}, "PBEsol against r²SCAN+rVV10": {"on_each_member's_sign": {"agree": 3, "disagree": 0}, "on_each_pair's_order": {"agree": 3, "disagree": 0}, "mean_difference": -0.367, "mean_absolute_difference_as_percent_of_the_mean_size": 0.5, "mean_absolute_difference_in_changes_between_members_as_percent_of_their_mean_size": 7.4}, "LDA against r²SCAN+rVV10": {"on_each_member's_sign": {"agree": 3, "disagree": 0}, "on_each_pair's_order": {"agree": 3, "disagree": 0}, "mean_difference": -0.267, "mean_absolute_difference_as_percent_of_the_mean_size": 0.9, "mean_absolute_difference_in_changes_between_members_as_percent_of_their_mean_size": 48.1}}}]}